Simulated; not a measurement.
{"formula": "TiNbVIr", "space_group": "F-43m", "property": "orbital make-up of the electronic states", "method": {"name": "r²SCAN, with Löwdin's projections of the states", "program": "our DFT code", "known_error": "In our tests on 61 crystals, our DFT code and VASP agreed within 0.05 eV on a centre and 1 point on a share nine times in ten, but another choice of orbitals often changes a share by 10 to 60% of itself, and typically moves a centre by 0.1 eV, or by 0.3 for an early metal's d and 0.7 for a metal's p."}, "notes": ["Our DFT code projects the states on free atoms' orbitals, made orthogonal by Löwdin's method, and our own script averages over energy, so counts and shares are approximate.", "A shell's centre is the mean energy of the middle 80% of its filled states, over all its element's atoms, and its marks are the means around their 10% and 90% points. Its count includes its share of the bonds, so a formally empty shell has one too.", "Energies are from the Fermi level, and states are counted down to −12 eV, or −17 for Ti 3d, Nb 4d and V 3d. A shell may have gaps between its marks, so its centre is a mean and needn't be a level. Weight in a distant band can pull a mark far out, and the centre too.", "Densities of states are of both spins, and are converged to about 5%, except beside narrow peaks and in dips. Those at the Fermi level are averaged over about 0.1 eV, so beside a steep edge they take in its tail.", "The rest of the states lies in shells that aren't named, such as most elements' outer s, or in no orbital, as between the atoms. Most metals' empty p shells aren't projected on, so their neighbours' counts and shares take in part of that weight.", "These states are calculated without spin–orbit coupling, which would split Ir 5d."], "structure": {"cell": {"a": 6.203}, "sites": [["Ti", "4a", 0, 0, 0], ["Nb", "4c", 0.25, 0.25, 0.25], ["V", "4b", 0.5, 0.5, 0.5], ["Ir", "4d", 0.75, 0.75, 0.75]], "relaxed_in": "r²SCAN", "starting_structure": "a calculated one from the Alexandria database"}, "values": {"filled_shells": {"Ti 3d": {"electrons_per_atom": 2.9, "centre_eV": -1.95, "lower_mark_eV": -4.4, "upper_mark_eV": -0.4}, "Nb 4d": {"electrons_per_atom": 4.6, "centre_eV": -1.86, "lower_mark_eV": -4.6, "upper_mark_eV": -0.4}, "V 3d": {"electrons_per_atom": 3.8, "centre_eV": -1.78, "lower_mark_eV": -4.2, "upper_mark_eV": -0.4}, "Ir 5d": {"electrons_per_atom": 7.8, "centre_eV": -3.64, "lower_mark_eV": -4.5, "upper_mark_eV": -1.9}}, "states_at_the_fermi_level_per_eV_per_atom": 0.61, "mean_states_per_eV_per_atom_in_ranges_from_the_fermi_level": {"−1.5 to 0 eV": 1.28, "−0.3 to 0 eV": 0.83, "0 to 0.3 eV": 0.67, "0 to 1.5 eV": 1.0}, "shares_at_the_fermi_level_percent": {"Nb 4d": 32, "V 3d": 22, "Ti 3d": 17, "Ir 5d": 15, "the rest": 14}, "states_at_the_fermi_level_per_eV_per_atom_of_its_element": {"Ti 3d": 0.4, "Nb 4d": 0.79, "V 3d": 0.53, "Ir 5d": 0.36}}, "ground_state": {"method": "r²SCAN", "program": "our DFT code", "energy_above_hull_meV_per_atom": 86, "magnetic_order": "none"}, "notes_on_the_results": {"notes": ["Within 1.5 eV of the Fermi level the density of states, per eV and atom and averaged over about 0.1 eV, is highest (2.18) at +1.30 eV. Within 1.5 eV of the Fermi level it is lowest (0.18) at +0.45 eV."]}, "run_times": {"this_property": ["Our DFT code, r²SCAN single point with density of states (4 atoms, 10×10×10 k-mesh, 18×18×18 k-mesh for the density of states): 21 s on 4 vCPUs (AMD EPYC)."]}}